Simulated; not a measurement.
{"fragment": "EtCp", "formula": "C7H9", "covered_by": "(EtCp)*, 3 in the cell, or 1.9 a nm²", "abbreviations": {"EtCp": "ethylcyclopentadienyl, C7H9"}, "face": "NiSi(111)", "about": "Part of a network of reactions for the thermal atomic layer deposition of NiSi on itself. The slab was cut from the crystal at rev-vdW-DF2's lattice (a = 5.156, b = 3.364, c = 5.600 Å), and is 8.2 Å thick, with its lowest 57% of atoms held and Ni and Si outermost. In rev-vdW-DF2 it had the lowest surface energy, by only 1 to 3%, of 39 endings of 9 low-index faces that aren't polar, each in its smallest cell, at chemical potentials midway between those of the film's equilibria with its two neighbouring solids. In rev-vdW-DF2's tests of this slab with Cl, CO and an adatom, a finer k-mesh than the energies' moved an energy of adsorption by up to 0.01 eV (0.8%), a wider cell (where the site was the same) by 0.009 eV (0.7%), and more held layers by 0.03 eV (2.3%), where the percentages are of those energies' mean size.", "method": "Plane-wave PAW DFT in our DFT code. rev-vdW-DF2 made the structures and vibrations, from starts that learned potentials proposed, and r²SCAN+rVV10, optB88-vdW and RPBE are single points on those structures. optB88-vdW is close kin to rev-vdW-DF2, so their agreement shows little. RPBE has no dispersion, so it binds large fragments too weakly, to the slab and to each other. A star marks what is adsorbed. Energies are electronic, with no zero-point energy unless they say so. PET-MAD ran with D3 dispersion. The slab is Ni56Si64, with its lowest 68 atoms held, in a cell of 1.54 nm² by 27.5 Å, with a dipole correction. Its k-mesh is 2×2 shifted for structures and 3×3 shifted for energies, which are extrapolated from a Gaussian smearing of 0.2 eV. Each energy had a search for lower electronic states. rev-vdW-DF2's also tested for a magnet, and the other methods have spin only where it found one. In a bond or a structure the slab's atoms are marked (s) and the layer's (l), and z is from the slab's highest atom under the layer alone. Atoms count as bonded within 1.22 times the sum of their covalent radii plus 0.1 Å, and hollows of different stacking aren't told apart. Wavenumbers are with the slab held still, so by the reduced mass the stretch of a bond to one of its atoms is too low, by up to about half where that atom is much the lighter. The layer is held still too, so the stretch of a heavy atom's bond to one of its light atoms can be several times too low. The layer's copies are spectators, and whatever the equation names is added to them. Every structure has that same count, which stay whole on the slab but are arranged anew, and its energy is taken against the layer alone, as its own search arranged it, which needn't be the lowest way. What is added can squeeze the spectators into the rest of a small cell, which can cost more than on a wide face at this coverage. Only a metal atom that is added, bare or in a complex, may bond to spectators, and not if one of its ligands is their like. Any other bond to one counts as another species, and so as another step. Whether such a layer would form, or last at a process's temperature, isn't tested here.", "the_layer_alone_in_rev-vdW-DF2": {"copies_by_their_bonds": {"C to 1 Si (×3)": 3}}, "known_errors": ["Against 9 binding energies of H, O and small molecules on Ru, Rh and Ir, derived from measurements, the mean absolute error was 0.33 eV (29% of the mean size) in rev-vdW-DF2, 0.49 (43%) in r²SCAN+rVV10, 0.33 (29%) in optB88-vdW and 0.29 (25%) in RPBE. In rev-vdW-DF2, all of them were too strong. RPBE's error is mostly that of NH₃ and two alkanes, which it binds too weakly or not at all. In rev-vdW-DF2, 7 differences between them of over 0.2 eV (0.61 on average) were 25% off, and 100% had the right sign. So rev-vdW-DF2 missed our pass mark (0.2 eV and 25%, with differences under 50% off and 85% right in sign). Trends between faces are barely tested. No measured case had a halogen, a precursor or a large ligand, or was on Mo or a compound.", "That check is of clean faces. Among spectators only two values were checked, water's binding among O on Ru and CO's barrier to burning among O on Rh (with 0.44 of a layer, against the measured 0.5), and the mean absolute error was 0.18 eV (20% of the mean size) in rev-vdW-DF2, 0.33 (37%) in r²SCAN+rVV10, 0.18 (21%) in optB88-vdW and 0.27 (30%) in RPBE. These are too few for a pass.", "A lower arrangement may exist. A fragment that is no step's reactant has seldom had such a start.", "Of 161 random states and tops on covered faces, a search twice as long from another seed found one lower by over 0.1 eV for 29 (18%), by 1.12 eV at most, and only a higher one for 25. It found one for 1 of the 2 that had none.", "In 14 random cases with no spin in the narrower cells, VASP's r²SCAN+rVV10 gave the saddles' heights over their two ends within 0.008 eV of this program's on average (1.0% of their mean size), and 0.04 eV at worst."], "search": "The learned potential PET-MAD relaxed 64 starts, and then 32 changes to the lowest. Another learned potential relaxed the lowest again. DFT relaxed 4 of the proposed structures.", "reaction": "7 CH4(g) → (EtCp)* + 9.5 H2(g)", "its_energy_eV": {"covered": {"rev-vdW-DF2": 5.34, "r²SCAN+rVV10": 6.07, "optB88-vdW": 5.21, "RPBE": 7.65, "range": "2.44 eV, 40% of their mean size (0.86 eV without RPBE)", "signs": "agree"}, "clean": {"rev-vdW-DF2": 5.17, "r²SCAN+rVV10": 5.8, "optB88-vdW": 5.16, "RPBE": 7.43}}, "rise_from_the_clean_face_eV": {"rev-vdW-DF2": 0.17, "r²SCAN+rVV10": 0.27, "optB88-vdW": 0.04, "RPBE": 0.23, "range": "0.23 eV, 130% of their mean size (0.23 eV without RPBE)", "signs": "agree"}, "in_rev-vdW-DF2": {"bonded": "C to 1 Si (×3)", "bonded_on_the_clean_face": "C to 1 Si (×3)", "bonds_to_the_slab_Å": {"C11–Si(s)": [1.96], "C13–Si(s)": [1.95], "C15–Si(s)": [1.95]}, "own_bonds_Å": {"C1–C5": 1.53, "C5–C8": 1.5, "C8–C9": 1.35, "C9–C11": 1.5, "C11–C13": 1.55, "C8–C15": 1.51, "C13–C15": 1.56}, "bader_charge_e": -1.76, "bader_charges_e": {"C1": 0.03, "C5": 0.06, "C8": -0.05, "C9": -0.07, "C11": -0.57, "C13": -0.57, "C15": -0.58}, "work_function_eV": {"the_layer_alone": 3.83, "with_it": 3.7}, "to_the_nearest_spectators_Å": ["H7–H(l) 2.35", "H12–H(l) 2.36", "H6–H(l) 2.36"], "structure_Å": "C1 0.00 0.00 4.29; H2 0.84 -0.57 4.73; H3 0.39 0.97 3.96; H4 -0.74 0.19 5.09; C5 -0.63 -0.77 3.13; H6 0.15 -0.98 2.37; H7 -0.99 -1.75 3.48; C8 -1.75 -0.03 2.47; C9 -3.05 -0.43 2.36; H10 -3.43 -1.38 2.73; C11 -3.89 0.56 1.60; H12 -4.87 0.78 2.05; C13 -2.97 1.81 1.51; H14 -3.22 2.53 2.31; C15 -1.53 1.27 1.73; H16 -0.89 1.99 2.26; Si(s) -4.06 -0.20 -0.19; Si(s) -3.32 2.66 -0.21; Si(s) -0.76 0.80 0.00; H(l) -2.03 -3.51 2.31; H(l) -6.83 2.05 2.37; H(l) 2.12 -2.24 2.05"}, "notes": ["Some of the clean face's values are from a cell of another width."], "run_times": ["a search for a fragment's layers with the learned potential PET-MAD (200 atoms): 2,948 s on 16 vCPUs (AMD EPYC).", "anneals by molecular dynamics, and relaxations with a learned potential, and not DFT (168 atoms): 89 s on one shared H100.", "relaxations with a learned potential, and not DFT, 2 runs (168 to 184 atoms): 2 s each on one shared H100.", "rev-vdW-DF2 relaxation of a slab in our DFT code, 8 runs (168 to 184 atoms): 219 to 651 s each on 16 vCPUs (AMD EPYC, Intel Xeon).", "rev-vdW-DF2 single point on a slab in our DFT code, with a search for lower electronic states, 3 runs (168 to 184 atoms): 46 to 981 s each on 16 vCPUs (AMD EPYC, Intel Xeon).", "a search for a fragment's poses with the learned potential PET-MAD (136 atoms): 1,037 s on 16 vCPUs (AMD EPYC).", "a search for a fragment's poses among spectators with the learned potential PET-MAD (184 atoms): 1,221 s on 16 vCPUs (Intel Xeon).", "r²SCAN+rVV10 single point on a slab in our DFT code, with a search for lower electronic states, 2 runs (168 to 184 atoms): 274 to 475 s each on 16 vCPUs (AMD EPYC).", "optB88-vdW single point on a slab in our DFT code, with a search for lower electronic states, 2 runs (168 to 184 atoms): 131 to 278 s each on 16 vCPUs (AMD EPYC, Intel Xeon).", "RPBE single point on a slab in our DFT code, with a search for lower electronic states, 2 runs (168 to 184 atoms): 101 to 120 s each on 16 vCPUs (AMD EPYC, Intel Xeon).", "rev-vdW-DF2 force constants of an adsorbate by finite differences in our DFT code, 3 runs (184 atoms): 996 to 2,914 s each on 16 vCPUs (AMD EPYC, Intel Xeon)."]}